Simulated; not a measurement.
{"formula": "NbI4", "space_group": "Cmc2_1", "property": "refractive index and optical absorption", "method": {"name": "r²SCAN+rVV10 by independent particles, moved to HSE06's gap, without excitons, local fields, phonons or spin–orbit coupling", "program": "dft", "known_error": "In our tests on 54 crystals with direct gaps over 1.2 eV, it missed the refractive index measured below the gap by 3% on average, while Abbe numbers were about a quarter too high, and absorption near the edge was often only half the measured."}, "notes": ["Local fields would lower the index and the absorption most for light polarised perpendicular to its chains. If p, d or f levels of I form a band edge, spin–orbit coupling mixes them, which can brighten a weak or forbidden transition, though not one that parity forbids, and can shrink the spread between polarisations.", "The onsets share the error of HSE06's gap. We have no test on such crystals, and in our tests on other compounds of early transition metals HSE06 was usually wider than the measured gap, mostly an edge of absorption, by 0.4 to 1.0 eV.", "Coordinates of k are in the reciprocal axes of the conventional cell.", "The remaining notes are on the crystal's structure and ground state.", "The ground state's band edges weren't searched for again with spin–orbit coupling, so its gap with that may be too wide. The ground state's two gaps alone don't show whether spin–orbit coupling has inverted the bands.", "With spin–orbit coupling a gap in r²SCAN+rVV10 is usually too narrow, unless the bands are inverted, so it needn't be nearer the real one than the gap without."], "caution": "Some of these results are doubtful; see the notes after them.", "structure": {"cell": {"a": 7.734, "b": 13.283, "c": 14.058}, "sites": [["Nb", "8b", 0.2122, 0.1252, 0], ["I", "4a", 0, 0.0128, 0.4122], ["I", "4a", 0, 0.2629, 0.0883], ["I", "4a", 0, 0.2562, 0.5763], ["I", "4a", 0, 0.4931, 0.4232], ["I", "8b", 0.2438, 0.2389, 0.8407], ["I", "8b", 0.2457, 0.0113, 0.1591]], "relaxed_in": "r²SCAN+rVV10", "starting_structure": "a calculated one from the Materials Project"}, "values": {"refractive_index_at_long_wavelengths": 2.93, "electronic_permittivity": 8.6, "refractive_index_at_589_nm": 3.85, "refractive_index_at_589_nm_by_polarisation": {"along a": 3.54, "along b": 3.54, "along c": 4.45}, "birefringence_at_long_wavelengths": 0.074, "birefringence_at_589_nm": 0.916, "abbe_number": null, "onset_of_direct_absorption_at_1_per_μm_eV": 1.41, "onset_above_band_gap_eV": 0.4, "onset_of_direct_absorption_at_10_per_μm_eV": 1.78, "direct_absorption_at_589_nm_per_μm": 19, "efficiency_of_an_ideal_solar_cell_0.5_μm_thick_by_direct_absorption_percent": 22.1}, "ground_state": {"method": "r²SCAN+rVV10", "program": "dft", "energy_above_hull_meV_per_atom": 0, "magnetic_order": "none"}, "notes_on_the_results": {"notes": ["Every transition is moved up by 0.45 eV, which makes the least direct gap 1.03 eV, as in HSE06. The band gap in HSE06 is 1.01 eV, and without phonons nothing is absorbed between the two.", "The transition across r²SCAN+rVV10's least direct gap, at a point near k = (0, 0.22, 0), is forbidden or nearly so: its Kane energy 2|p|²/m is under 0.01 eV. The first transition at that point whose mean Kane energy is 1 eV or more lies 1.21 eV higher.", "Direct absorption that is under 1 per μm, but can still matter in a thick piece, begins at the least direct gap of 1.03 eV.", "Some polarisation reaches 1 per μm at 1.38 eV, and at 1.48 eV all of them do, a spread of 0.09 eV. By axis, it is first reached at 1.48 eV along a, 1.40 eV along b and 1.38 eV along c.", "Up to 8 eV, the mean ε₂, smoothed by 0.1 eV, has peaks of 13 at 2.7 eV and 6.4 at 5.4 eV.", "Light of 589 nm lies above the direct gap, so the index there is the real part of a complex one, which we haven't tested and which can change fast with the wavelength. The mean index doesn't rise from 656 nm to 486, where it is 3.78 and 3.05, so it has no Abbe number.", "Sunlight (AM1.5G) offers 47.6 mA/cm² above the band gap of 1.01 eV, of which a film 500 nm thick on a mirror, with no reflection at its front, absorbs 33.8. With only the radiative loss of a perfect absorber with that gap, a film's efficiency would be 22.1%.", "Spin–orbit coupling, which is left out, narrows the least direct gap by 0.23 eV, and may move the onsets by as much.", "The remaining notes are on the crystal's structure and ground state.", "At its size, the gap in r²SCAN+rVV10 is typically 20 to 40% too narrow, by our tests, and can be under half the real one."]}, "run_times": {"this_property": ["HSE06 single point with band energies (20 atoms, 18 k-points, bands at 5 k-points): 53 s on 32 vCPUs (AMD EPYC).", "HSE06 single point (20 atoms, 18 k-points): 32 s on 32 vCPUs (AMD EPYC).", "r²SCAN+rVV10 single point with independent-particle optics (20 atoms, 48 k-points, 24-point k-mesh for the optics, 304 bands, k·p interpolation between the k-points): 90 s on 16 vCPUs (AMD EPYC).", "r²SCAN+rVV10 single point with independent-particle optics (20 atoms, 48 k-points, 1 k-point for the optics, 54 empty bands): 46 s on 16 vCPUs (AMD EPYC).", "Together these used 82 vCPU-minutes."]}}